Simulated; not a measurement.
{"formula": "AcGaHfO5", "space_group": "C2/c", "property": "Bader charges", "method": {"name": "r²SCAN, with Bader's analysis of the density", "program": "our DFT code", "known_error": "In our tests on over 100 crystals, our DFT code's and VASP's mean charges of an element differed by 0.01 e in the median, and by about 0.3 e at most, in perchlorates, where our DFT code's match a calculation with all the electrons."}, "notes": ["A Bader charge is not an oxidation state: in a salt it's usually smaller, and in an alloy it also counts how the atoms share the space.", "Our own script averages the atoms' charges, and gives any maximum of the density on a bond between two like atoms of a non-metal or metalloid to those atoms.", "The values leave out spin–orbit coupling.", "The remaining notes are on the crystal's structure and ground state.", "The gap in r²SCAN is typically 20 to 30% too narrow, by our tests."], "values": {"mean_charges_e": {"Ga": 1.91, "Ac": 2.34, "Hf": 2.72, "O": -1.39}, "mean_basin_volumes_Å3": {"Ga": 9.0, "Ac": 21.8, "Hf": 9.9, "O": 14.9}}, "structure": {"cell": {"a": 6.937, "b": 9.499, "c": 7.511, "beta": 111.66}, "sites": [["Ga", "4e", 0, 0.3168, 0.25], ["Ac", "4e", 0, 0.6663, 0.25], ["Hf", "4a", 0, 0, 0], ["O", "4e", 0, 0.9234, 0.25], ["O", "8f", 0.104, 0.2047, 0.1052], ["O", "8f", 0.1866, 0.4392, 0.4212]], "relaxed_in": "r²SCAN", "starting_structure": "a calculated one from the Alexandria database"}, "ground_state": {"method": "r²SCAN", "program": "our DFT code", "energy_above_hull_meV_per_atom": 14, "magnetic_order": "none"}, "run_times": {"this_property": ["Our DFT code, r²SCAN single point with Bader charges (16 atoms, 180 k-points): 21 s on 16 vCPUs (Intel Xeon)."]}}